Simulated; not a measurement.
{"formula": "ZrS3", "space_group": "P2_1/m", "property": "relaxed structure and ground state", "method": {"name": "rVV10", "program": "VASP 6.6.1", "in_general": "The crystal is relaxed with density functional theory in VASP, a plane-wave PAW code, using rVV10, a nonlocal van der Waals functional, with spin. DFT starts from a learned potential's guess (PET-MAD or PET-OMat) where that lies near the starting structure, and from the starting structure too where the guess goes far. A few collinear magnetic orders are tried wherever a moment survives, and the relaxation keeps the starting symmetry unless such an order lowers it. All this is at 0 K, for perfectly ordered crystals, without zero-point energy, spin–orbit coupling or a Hubbard U. VASP gives the energies, forces and stresses, and our own optimiser moves the atoms and the cell, with the stress corrected for the finite cutoff."}, "structure": {"cell": {"a": 5.187, "b": 3.674, "c": 9.044, "beta": 96.86}, "sites": [["Zr", "2e", 0.2176, 0.25, 0.3437], ["S", "2e", 0.0248, 0.25, 0.8301], ["S", "2e", 0.6211, 0.25, 0.8351], ["S", "2e", 0.7383, 0.25, 0.4456]], "relaxed_in": "rVV10", "starting_structure": "a calculated one from the Materials Project", "before_relaxation": {"space_group": "P2_1/m", "cell": {"a": 5.178, "b": 3.652, "c": 9.198, "beta": 97.42}, "sites": [["Zr", "2e", 0.2152, 0.25, 0.3482], ["S", "2e", 0.0234, 0.25, 0.8238], ["S", "2e", 0.6257, 0.25, 0.8241], ["S", "2e", 0.7379, 0.25, 0.4472]]}}, "values": {"volume_Å3_per_atom": 21.39, "density_g_per_cm3": 3.64, "formation_energy_eV_per_atom": -1.283, "band_gap_eV": 1.16, "least_direct_gap_eV": 1.27, "magnetic_order": "none"}, "notes_on_the_results": {"notes": ["Relaxed ZrS₃: space group P2_1/m, 8 atoms in the primitive cell, 21.39 Å³ per atom, 3.64 g/cm³", "Neighbours: Zr has 8 S (4 at 2.64, 2 at 2.65 and 2 at 2.75 Å). S1 has 1 S at 2.10 Å and 2 Zr at 2.64 Å. S2 has 1 S at 2.10 Å and 2 Zr at 2.65 Å. S3 has 4 Zr (2 at 2.64 and 2 at 2.75 Å). The shortest Zr–Zr distance is 3.67 Å.", "The strongest bonds, judged by their lengths, form layers, and the shortest contact between those is S–S at 3.62 Å.", "Formation energy: −1.283 eV per atom, from hcp Zr (space group P6_3/mmc) and orthorhombic S₈ (space group Fddd).", "Magnetism: no moments survive from a start with parallel spins.", "Band gap (rVV10): 1.16 eV, indirect, from a point near k = (0.2, 0, 0) to the zone-boundary point k = (0, 0, 0.5). The least direct gap is 1.27 eV, at Γ. Here k is in the reciprocal axes of the conventional cell."]}, "run_times": {"this_calculation": ["VASP, rVV10 single point (8 atoms, 32 k-points, spin-polarised, light settings): 30 s on 16 vCPUs (Intel Xeon).", "The learned potential PET-OMat, finite-difference Hessian to precondition DFT's relaxation, 2 runs (8 atoms): 10 s each on 4 vCPUs (AMD EPYC).", "VASP, rVV10 relaxation, 2 runs (8 atoms): 2.4 min (32 k-points, 5 steps) and 3.1 min (120 k-points, 3 steps) on 16 vCPUs.", "VASP, rVV10 single point with band energies (8 atoms, 60 k-points, bands at 186 k-points): 2.0 min on 16 vCPUs (Intel Xeon).", "Together these used 2.2 vCPU-hours."]}}